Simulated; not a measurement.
{"formula": "Nb4CoGe", "space_group": "P4/mcc", "property": "Bader charges", "method": {"name": "r²SCAN, with Bader's analysis of the density", "program": "our DFT code", "known_error": "In our tests on over 100 crystals, our DFT code's and VASP's mean charges of an element differed by 0.01 e in the median, and by about 0.3 e at most, in perchlorates, where our DFT code's match a calculation with all the electrons."}, "notes": ["A Bader charge is not an oxidation state: in a salt it's usually smaller, and in an alloy it also counts how the atoms share the space.", "Our own script averages the atoms' charges, and gives any maximum of the density on a bond between two like atoms of a non-metal or metalloid to those atoms.", "Electrons between the atoms, as in an electride, count as an atom's unless the density has a maximum there.", "The remaining notes are on the crystal's structure and ground state.", "r²SCAN puts the magnetic metals Cr, Fe and Co too low in energy beside many of their compounds, so one that has been made can seem unstable, most of all where that element is among its competing phases."], "structure": {"cell": {"a": 6.22, "c": 5.061}, "sites": [["Nb", "8m", 0.1465, 0.3302, 0], ["Co", "2a", 0, 0, 0.25], ["Ge", "2c", 0.5, 0.5, 0.25]], "relaxed_in": "r²SCAN", "starting_structure": "a calculated one, made by putting other elements into a structure from the Materials Project or the Crystallography Open Database and relaxing it with the learned potential PET-OMat"}, "values": {"mean_charges_e": {"Nb": 0.63, "Co": -1.33, "Ge": -1.17}, "mean_basin_volumes_Å3": {"Nb": 16.4, "Co": 14.5, "Ge": 18.0}}, "ground_state": {"method": "r²SCAN", "program": "our DFT code", "energy_above_hull_meV_per_atom": 34, "magnetic_order": "none"}, "run_times": {"this_property": ["Our DFT code, r²SCAN single point with Bader charges (12 atoms, 432 k-points): 58 s on 4 vCPUs (AMD EPYC)."]}}